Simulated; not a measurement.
{"series": "Gases splitting across Si–H in hydrogenated amorphous silicon carbonitride (SiCN:H) with 39% H", "what_changes": "the gas", "about": "These values are gathered from the members' own records, and the series may have further members that aren't given here. A pair of members is compared in the methods that have both. The methods disagree on it if two put it in opposite orders, each by more than any stated margin, and it's otherwise too close to tell if one is within that margin. Signs are counted likewise. A percentage is null where the mean size is within the margin. Agreement between methods doesn't show that they're right.", "quantities": [{"quantity": "the lowest top over the free gas, in eV", "methods_and_checks": ["Plane-wave PAW DFT in VASP 6.6.1, at Γ, in periodic amorphous cells with no surface, which a learned potential quenched or annealed and DFT relaxed. The learned potential PET-MAD searched the bonds, and r²SCAN+rVV10 repeated a few. The other methods are single points at its structures. A molecule H–Y splits across a bond M–X, to give M–Y and X–H. It reacts, with no second one to help it, and energies have no zero-point term. A top is a path's highest saddle, and its barrier counts from the lowest minimum found before it, inside the film. A lowest value is among the few bonds that DFT repeated, and a typical one is a mean over about three near the potential's median. Energies over the free gas include the strain of making room in a cell of fixed volume, which a surface would spare, and which can outweigh the bonds' own energies in a dense film or for a large molecule. At a metal, Y usually ends among several cations, of which M is only one and needn't be the nearest, so a film's different bonds can give much the same products. In a silicate X may have no second Si, so that the reaction there cuts no bridge between two Si. These reactions missed our thin check against measurements: the lowest energies of reaction were about 1.1 eV (530%) too low, the measured ones lay between our lowest and typical ones, and one of three orders was wrong. In small molecules all four functionals put such tops about 0.2 eV (15%) under CCSD(T)'s, so their agreement doesn't bound the error. A typical value is also unsure by about 0.2 eV (11 to 27%), from the choice of bonds. In films with a metal, a harder search moved values by up to 0.4 eV (about half their size), and a large molecule's typical ones by far more."], "members": [{"member": "H₂", "r²SCAN+rVV10": 1.8, "r²SCAN": 1.9, "rev-vdW-DF2": 1.71, "PBE0-D3(BJ)": 1.69}, {"member": "NH₃", "r²SCAN+rVV10": 0.84, "r²SCAN": 1.11, "rev-vdW-DF2": 0.77, "PBE0-D3(BJ)": 0.83}, {"member": "H₂O", "r²SCAN+rVV10": 1.09, "r²SCAN": 1.3, "rev-vdW-DF2": 1.08, "PBE0-D3(BJ)": 1.29}, {"member": "CH₃OH", "r²SCAN+rVV10": 0.87, "r²SCAN": 1.23, "rev-vdW-DF2": 0.89, "PBE0-D3(BJ)": 0.97}, {"member": "HF", "r²SCAN+rVV10": 0.5, "r²SCAN": 0.66, "rev-vdW-DF2": 0.5, "PBE0-D3(BJ)": 0.75}, {"member": "H₂S", "r²SCAN+rVV10": 1.33, "r²SCAN": 1.64, "rev-vdW-DF2": 1.31, "PBE0-D3(BJ)": 1.34}, {"member": "HCl", "r²SCAN+rVV10": 0.56, "r²SCAN": 0.89, "rev-vdW-DF2": 0.51, "PBE0-D3(BJ)": 0.57}, {"member": "HBr", "r²SCAN+rVV10": 0.32, "r²SCAN": 0.63, "rev-vdW-DF2": 0.32, "PBE0-D3(BJ)": 0.3}], "agreement": {"margin": 0.1, "all methods": {"on_each_member's_sign": {"agree": 8, "disagree": 0}, "on_each_pair's_order": {"agree": 22, "disagree": 1, "too_close_to_tell": 5}}, "r²SCAN against r²SCAN+rVV10": {"on_each_member's_sign": {"agree": 8, "disagree": 0}, "on_each_pair's_order": {"agree": 24, "disagree": 0, "too_close_to_tell": 4}, "mean_difference": 0.256, "mean_absolute_difference_as_percent_of_the_mean_size": 28.0, "mean_absolute_difference_in_changes_between_members_as_percent_of_their_mean_size": 18.7}, "rev-vdW-DF2 against r²SCAN+rVV10": {"on_each_member's_sign": {"agree": 8, "disagree": 0}, "on_each_pair's_order": {"agree": 26, "disagree": 0, "too_close_to_tell": 2}, "mean_difference": -0.0275, "mean_absolute_difference_as_percent_of_the_mean_size": 3.6, "mean_absolute_difference_in_changes_between_members_as_percent_of_their_mean_size": 7.9}, "PBE0-D3(BJ) against r²SCAN+rVV10": {"on_each_member's_sign": {"agree": 8, "disagree": 0}, "on_each_pair's_order": {"agree": 24, "disagree": 0, "too_close_to_tell": 4}, "mean_difference": 0.0537, "mean_absolute_difference_as_percent_of_the_mean_size": 9.7, "mean_absolute_difference_in_changes_between_members_as_percent_of_their_mean_size": 24.5}}}, {"quantity": "the barrier at the bond with the lowest top, in eV", "methods_and_checks": ["Plane-wave PAW DFT in VASP 6.6.1, at Γ, in periodic amorphous cells with no surface, which a learned potential quenched or annealed and DFT relaxed. The learned potential PET-MAD searched the bonds, and r²SCAN+rVV10 repeated a few. The other methods are single points at its structures. A molecule H–Y splits across a bond M–X, to give M–Y and X–H. It reacts, with no second one to help it, and energies have no zero-point term. A top is a path's highest saddle, and its barrier counts from the lowest minimum found before it, inside the film. A lowest value is among the few bonds that DFT repeated, and a typical one is a mean over about three near the potential's median. Energies over the free gas include the strain of making room in a cell of fixed volume, which a surface would spare, and which can outweigh the bonds' own energies in a dense film or for a large molecule. At a metal, Y usually ends among several cations, of which M is only one and needn't be the nearest, so a film's different bonds can give much the same products. In a silicate X may have no second Si, so that the reaction there cuts no bridge between two Si. These reactions missed our thin check against measurements: the lowest energies of reaction were about 1.1 eV (530%) too low, the measured ones lay between our lowest and typical ones, and one of three orders was wrong. In small molecules all four functionals put such tops about 0.2 eV (15%) under CCSD(T)'s, so their agreement doesn't bound the error. A typical value is also unsure by about 0.2 eV (11 to 27%), from the choice of bonds. In films with a metal, a harder search moved values by up to 0.4 eV (about half their size), and a large molecule's typical ones by far more."], "members": [{"member": "H₂", "r²SCAN+rVV10": 1.6, "r²SCAN": 1.61, "rev-vdW-DF2": 1.48, "PBE0-D3(BJ)": 1.55}, {"member": "NH₃", "r²SCAN+rVV10": 1.24, "r²SCAN": 1.32, "rev-vdW-DF2": 1.15, "PBE0-D3(BJ)": 1.21}, {"member": "H₂O", "r²SCAN+rVV10": 1.51, "r²SCAN": 1.56, "rev-vdW-DF2": 1.48, "PBE0-D3(BJ)": 1.67}, {"member": "CH₃OH", "r²SCAN+rVV10": 1.47, "r²SCAN": 1.53, "rev-vdW-DF2": 1.45, "PBE0-D3(BJ)": 1.54}, {"member": "HF", "r²SCAN": 0.95, "rev-vdW-DF2": 0.87, "PBE0-D3(BJ)": 1.09}, {"member": "H₂S", "r²SCAN+rVV10": 1.77, "r²SCAN": 1.81, "rev-vdW-DF2": 1.74, "PBE0-D3(BJ)": 1.8}, {"member": "HCl", "r²SCAN+rVV10": 0.27, "r²SCAN": 0.28, "rev-vdW-DF2": 0.15, "PBE0-D3(BJ)": 0.31}, {"member": "HBr", "r²SCAN+rVV10": 0.69, "r²SCAN": 0.71, "rev-vdW-DF2": 0.66, "PBE0-D3(BJ)": 0.72}]}, {"quantity": "the lowest energy of reaction, in eV", "methods_and_checks": ["Plane-wave PAW DFT in VASP 6.6.1, at Γ, in periodic amorphous cells with no surface, which a learned potential quenched or annealed and DFT relaxed. The learned potential PET-MAD searched the bonds, and r²SCAN+rVV10 repeated a few. The other methods are single points at its structures. A molecule H–Y splits across a bond M–X, to give M–Y and X–H. It reacts, with no second one to help it, and energies have no zero-point term. A top is a path's highest saddle, and its barrier counts from the lowest minimum found before it, inside the film. A lowest value is among the few bonds that DFT repeated, and a typical one is a mean over about three near the potential's median. Energies over the free gas include the strain of making room in a cell of fixed volume, which a surface would spare, and which can outweigh the bonds' own energies in a dense film or for a large molecule. At a metal, Y usually ends among several cations, of which M is only one and needn't be the nearest, so a film's different bonds can give much the same products. In a silicate X may have no second Si, so that the reaction there cuts no bridge between two Si. These reactions missed our thin check against measurements: the lowest energies of reaction were about 1.1 eV (530%) too low, the measured ones lay between our lowest and typical ones, and one of three orders was wrong. In small molecules all four functionals put such tops about 0.2 eV (15%) under CCSD(T)'s, so their agreement doesn't bound the error. A typical value is also unsure by about 0.2 eV (11 to 27%), from the choice of bonds. In films with a metal, a harder search moved values by up to 0.4 eV (about half their size), and a large molecule's typical ones by far more."], "members": [{"member": "H₂", "note": "This is an exchange, so its energy is only that of the film's ending in another form.", "r²SCAN+rVV10": -0.41, "r²SCAN": -0.39, "rev-vdW-DF2": -0.45, "PBE0-D3(BJ)": -0.38}, {"member": "NH₃", "r²SCAN+rVV10": -0.71, "r²SCAN": -0.55, "rev-vdW-DF2": -0.66, "PBE0-D3(BJ)": -0.62}, {"member": "H₂O", "r²SCAN+rVV10": -1.28, "r²SCAN": -1.19, "rev-vdW-DF2": -1.19, "PBE0-D3(BJ)": -1.13}, {"member": "CH₃OH", "r²SCAN+rVV10": -1.27, "r²SCAN": -1.03, "rev-vdW-DF2": -1.21, "PBE0-D3(BJ)": -1.11}, {"member": "HF", "r²SCAN+rVV10": -1.65, "r²SCAN": -1.6, "rev-vdW-DF2": -1.51, "PBE0-D3(BJ)": -1.43}, {"member": "H₂S", "r²SCAN+rVV10": -0.83, "r²SCAN": -0.59, "rev-vdW-DF2": -0.83, "PBE0-D3(BJ)": -0.86}, {"member": "HCl", "r²SCAN+rVV10": -1.23, "r²SCAN": -1.05, "rev-vdW-DF2": -1.19, "PBE0-D3(BJ)": -1.19}, {"member": "HBr", "r²SCAN+rVV10": -1.2, "r²SCAN": -0.96, "rev-vdW-DF2": -1.17, "PBE0-D3(BJ)": -1.2}], "agreement": {"margin": 0.1, "all methods": {"on_each_member's_sign": {"agree": 8, "disagree": 0}, "on_each_pair's_order": {"agree": 21, "disagree": 0, "too_close_to_tell": 7}}, "r²SCAN against r²SCAN+rVV10": {"on_each_member's_sign": {"agree": 8, "disagree": 0}, "on_each_pair's_order": {"agree": 21, "disagree": 0, "too_close_to_tell": 7}, "mean_difference": 0.152, "mean_absolute_difference_as_percent_of_the_mean_size": 14.2, "mean_absolute_difference_in_changes_between_members_as_percent_of_their_mean_size": 23.0}, "rev-vdW-DF2 against r²SCAN+rVV10": {"on_each_member's_sign": {"agree": 8, "disagree": 0}, "on_each_pair's_order": {"agree": 22, "disagree": 0, "too_close_to_tell": 6}, "mean_difference": 0.0462, "mean_absolute_difference_as_percent_of_the_mean_size": 5.2, "mean_absolute_difference_in_changes_between_members_as_percent_of_their_mean_size": 14.1}, "PBE0-D3(BJ) against r²SCAN+rVV10": {"on_each_member's_sign": {"agree": 8, "disagree": 0}, "on_each_pair's_order": {"agree": 22, "disagree": 0, "too_close_to_tell": 6}, "mean_difference": 0.0825, "mean_absolute_difference_as_percent_of_the_mean_size": 8.4, "mean_absolute_difference_in_changes_between_members_as_percent_of_their_mean_size": 23.0}}}, {"quantity": "a typical top over the free gas, in eV", "methods_and_checks": ["Plane-wave PAW DFT in VASP 6.6.1, at Γ, in periodic amorphous cells with no surface, which a learned potential quenched or annealed and DFT relaxed. The learned potential PET-MAD searched the bonds, and r²SCAN+rVV10 repeated a few. The other methods are single points at its structures. A molecule H–Y splits across a bond M–X, to give M–Y and X–H. It reacts, with no second one to help it, and energies have no zero-point term. A top is a path's highest saddle, and its barrier counts from the lowest minimum found before it, inside the film. A lowest value is among the few bonds that DFT repeated, and a typical one is a mean over about three near the potential's median. Energies over the free gas include the strain of making room in a cell of fixed volume, which a surface would spare, and which can outweigh the bonds' own energies in a dense film or for a large molecule. At a metal, Y usually ends among several cations, of which M is only one and needn't be the nearest, so a film's different bonds can give much the same products. In a silicate X may have no second Si, so that the reaction there cuts no bridge between two Si. These reactions missed our thin check against measurements: the lowest energies of reaction were about 1.1 eV (530%) too low, the measured ones lay between our lowest and typical ones, and one of three orders was wrong. In small molecules all four functionals put such tops about 0.2 eV (15%) under CCSD(T)'s, so their agreement doesn't bound the error. A typical value is also unsure by about 0.2 eV (11 to 27%), from the choice of bonds. In films with a metal, a harder search moved values by up to 0.4 eV (about half their size), and a large molecule's typical ones by far more."], "members": [{"member": "H₂", "note": "It's over 3 bonds.", "r²SCAN+rVV10": 2.51, "r²SCAN": 2.61, "rev-vdW-DF2": 2.49, "PBE0-D3(BJ)": 2.47}, {"member": "NH₃", "note": "It's over 3 bonds. A doubt at one of them: With the gas taken from the path's start, the film relaxes to a form 0.11 eV over its first, so energies over the bare film may be too high by as much, and the barrier off by as much.", "r²SCAN+rVV10": 1.71, "r²SCAN": 1.96, "rev-vdW-DF2": 1.72, "PBE0-D3(BJ)": 1.7}, {"member": "H₂O", "note": "It's over 3 bonds.", "r²SCAN+rVV10": 1.44, "r²SCAN": 1.63, "rev-vdW-DF2": 1.46, "PBE0-D3(BJ)": 1.55}, {"member": "CH₃OH", "note": "It's over 3 bonds.", "r²SCAN+rVV10": 1.36, "r²SCAN": 1.73, "rev-vdW-DF2": 1.37, "PBE0-D3(BJ)": 1.47}, {"member": "HF", "note": "It's over 3 bonds.", "r²SCAN+rVV10": 1.1, "r²SCAN": 1.25, "rev-vdW-DF2": 1.09, "PBE0-D3(BJ)": 1.29}, {"member": "H₂S", "note": "It's over 3 bonds.", "r²SCAN+rVV10": 1.79, "r²SCAN": 2.11, "rev-vdW-DF2": 1.71, "PBE0-D3(BJ)": 1.78}, {"member": "HCl", "note": "It's over 3 bonds.", "r²SCAN+rVV10": 1.04, "r²SCAN": 1.32, "rev-vdW-DF2": 1.0, "PBE0-D3(BJ)": 1.08}, {"member": "HBr", "note": "It's over 3 bonds.", "r²SCAN+rVV10": 0.87, "r²SCAN": 1.17, "rev-vdW-DF2": 0.78, "PBE0-D3(BJ)": 0.88}], "agreement": {"margin": 0.1, "all methods": {"on_each_member's_sign": {"agree": 8, "disagree": 0}, "on_each_pair's_order": {"agree": 24, "disagree": 0, "too_close_to_tell": 4}}, "r²SCAN against r²SCAN+rVV10": {"on_each_member's_sign": {"agree": 8, "disagree": 0}, "on_each_pair's_order": {"agree": 24, "disagree": 0, "too_close_to_tell": 4}, "mean_difference": 0.245, "mean_absolute_difference_as_percent_of_the_mean_size": 16.6, "mean_absolute_difference_in_changes_between_members_as_percent_of_their_mean_size": 18.1}, "rev-vdW-DF2 against r²SCAN+rVV10": {"on_each_member's_sign": {"agree": 8, "disagree": 0}, "on_each_pair's_order": {"agree": 25, "disagree": 0, "too_close_to_tell": 3}, "mean_difference": -0.025, "mean_absolute_difference_as_percent_of_the_mean_size": 2.4, "mean_absolute_difference_in_changes_between_members_as_percent_of_their_mean_size": 8.1}, "PBE0-D3(BJ) against r²SCAN+rVV10": {"on_each_member's_sign": {"agree": 8, "disagree": 0}, "on_each_pair's_order": {"agree": 25, "disagree": 0, "too_close_to_tell": 3}, "mean_difference": 0.05, "mean_absolute_difference_as_percent_of_the_mean_size": 4.4, "mean_absolute_difference_in_changes_between_members_as_percent_of_their_mean_size": 15.2}}}, {"quantity": "a typical barrier, in eV", "methods_and_checks": ["Plane-wave PAW DFT in VASP 6.6.1, at Γ, in periodic amorphous cells with no surface, which a learned potential quenched or annealed and DFT relaxed. The learned potential PET-MAD searched the bonds, and r²SCAN+rVV10 repeated a few. The other methods are single points at its structures. A molecule H–Y splits across a bond M–X, to give M–Y and X–H. It reacts, with no second one to help it, and energies have no zero-point term. A top is a path's highest saddle, and its barrier counts from the lowest minimum found before it, inside the film. A lowest value is among the few bonds that DFT repeated, and a typical one is a mean over about three near the potential's median. Energies over the free gas include the strain of making room in a cell of fixed volume, which a surface would spare, and which can outweigh the bonds' own energies in a dense film or for a large molecule. At a metal, Y usually ends among several cations, of which M is only one and needn't be the nearest, so a film's different bonds can give much the same products. In a silicate X may have no second Si, so that the reaction there cuts no bridge between two Si. These reactions missed our thin check against measurements: the lowest energies of reaction were about 1.1 eV (530%) too low, the measured ones lay between our lowest and typical ones, and one of three orders was wrong. In small molecules all four functionals put such tops about 0.2 eV (15%) under CCSD(T)'s, so their agreement doesn't bound the error. A typical value is also unsure by about 0.2 eV (11 to 27%), from the choice of bonds. In films with a metal, a harder search moved values by up to 0.4 eV (about half their size), and a large molecule's typical ones by far more."], "members": [{"member": "H₂", "note": "It's over 3 bonds.", "r²SCAN+rVV10": 2.57, "r²SCAN": 2.59, "rev-vdW-DF2": 2.56, "PBE0-D3(BJ)": 2.58}, {"member": "NH₃", "note": "It's over 3 bonds. A doubt at one of them: With the gas taken from the path's start, the film relaxes to a form 0.11 eV over its first, so energies over the bare film may be too high by as much, and the barrier off by as much.", "r²SCAN+rVV10": 1.97, "r²SCAN": 2.0, "rev-vdW-DF2": 1.94, "PBE0-D3(BJ)": 1.96}, {"member": "H₂O", "note": "It's over 3 bonds.", "r²SCAN+rVV10": 1.94, "r²SCAN": 1.95, "rev-vdW-DF2": 1.88, "PBE0-D3(BJ)": 2.01}, {"member": "CH₃OH", "note": "It's over 3 bonds.", "r²SCAN+rVV10": 1.99, "r²SCAN": 2.01, "rev-vdW-DF2": 1.95, "PBE0-D3(BJ)": 2.07}, {"member": "HF", "note": "It's over 3 bonds.", "r²SCAN+rVV10": 1.75, "r²SCAN": 1.75, "rev-vdW-DF2": 1.68, "PBE0-D3(BJ)": 1.83}, {"member": "H₂S", "note": "It's over 3 bonds.", "r²SCAN+rVV10": 2.18, "r²SCAN": 2.21, "rev-vdW-DF2": 2.09, "PBE0-D3(BJ)": 2.23}, {"member": "HCl", "note": "It's over 3 bonds.", "r²SCAN+rVV10": 1.5, "r²SCAN": 1.52, "rev-vdW-DF2": 1.43, "PBE0-D3(BJ)": 1.55}, {"member": "HBr", "note": "It's over 3 bonds.", "r²SCAN+rVV10": 1.34, "r²SCAN": 1.36, "rev-vdW-DF2": 1.26, "PBE0-D3(BJ)": 1.39}], "agreement": {"margin": 0.1, "all methods": {"on_each_member's_sign": {"agree": 8, "disagree": 0}, "on_each_pair's_order": {"agree": 25, "disagree": 0, "too_close_to_tell": 3}}, "r²SCAN against r²SCAN+rVV10": {"on_each_member's_sign": {"agree": 8, "disagree": 0}, "on_each_pair's_order": {"agree": 25, "disagree": 0, "too_close_to_tell": 3}, "mean_difference": 0.0187, "mean_absolute_difference_as_percent_of_the_mean_size": 1.0, "mean_absolute_difference_in_changes_between_members_as_percent_of_their_mean_size": 2.4}, "rev-vdW-DF2 against r²SCAN+rVV10": {"on_each_member's_sign": {"agree": 8, "disagree": 0}, "on_each_pair's_order": {"agree": 25, "disagree": 0, "too_close_to_tell": 3}, "mean_difference": -0.0563, "mean_absolute_difference_as_percent_of_the_mean_size": 3.0, "mean_absolute_difference_in_changes_between_members_as_percent_of_their_mean_size": 7.1}, "PBE0-D3(BJ) against r²SCAN+rVV10": {"on_each_member's_sign": {"agree": 8, "disagree": 0}, "on_each_pair's_order": {"agree": 25, "disagree": 0, "too_close_to_tell": 3}, "mean_difference": 0.0475, "mean_absolute_difference_as_percent_of_the_mean_size": 2.6, "mean_absolute_difference_in_changes_between_members_as_percent_of_their_mean_size": 8.2}}}, {"quantity": "a typical energy of reaction, in eV", "methods_and_checks": ["Plane-wave PAW DFT in VASP 6.6.1, at Γ, in periodic amorphous cells with no surface, which a learned potential quenched or annealed and DFT relaxed. The learned potential PET-MAD searched the bonds, and r²SCAN+rVV10 repeated a few. The other methods are single points at its structures. A molecule H–Y splits across a bond M–X, to give M–Y and X–H. It reacts, with no second one to help it, and energies have no zero-point term. A top is a path's highest saddle, and its barrier counts from the lowest minimum found before it, inside the film. A lowest value is among the few bonds that DFT repeated, and a typical one is a mean over about three near the potential's median. Energies over the free gas include the strain of making room in a cell of fixed volume, which a surface would spare, and which can outweigh the bonds' own energies in a dense film or for a large molecule. At a metal, Y usually ends among several cations, of which M is only one and needn't be the nearest, so a film's different bonds can give much the same products. In a silicate X may have no second Si, so that the reaction there cuts no bridge between two Si. These reactions missed our thin check against measurements: the lowest energies of reaction were about 1.1 eV (530%) too low, the measured ones lay between our lowest and typical ones, and one of three orders was wrong. In small molecules all four functionals put such tops about 0.2 eV (15%) under CCSD(T)'s, so their agreement doesn't bound the error. A typical value is also unsure by about 0.2 eV (11 to 27%), from the choice of bonds. In films with a metal, a harder search moved values by up to 0.4 eV (about half their size), and a large molecule's typical ones by far more."], "members": [{"member": "H₂", "note": "It's over 3 bonds. This is an exchange, so its energy is only that of the film's ending in another form.", "r²SCAN+rVV10": 0.0, "r²SCAN": 0.0, "rev-vdW-DF2": 0.0, "PBE0-D3(BJ)": 0.0}, {"member": "NH₃", "note": "It's over 3 bonds. A doubt at one of them: With the gas taken from the path's start, the film relaxes to a form 0.11 eV over its first, so energies over the bare film may be too high by as much, and the barrier off by as much.", "r²SCAN+rVV10": -0.42, "r²SCAN": -0.28, "rev-vdW-DF2": -0.37, "PBE0-D3(BJ)": -0.34}, {"member": "H₂O", "note": "It's over 3 bonds.", "r²SCAN+rVV10": -1.06, "r²SCAN": -0.96, "rev-vdW-DF2": -0.95, "PBE0-D3(BJ)": -0.89}, {"member": "CH₃OH", "note": "It's over 3 bonds.", "r²SCAN+rVV10": -1.06, "r²SCAN": -0.78, "rev-vdW-DF2": -0.97, "PBE0-D3(BJ)": -0.91}, {"member": "HF", "note": "It's over 3 bonds.", "r²SCAN+rVV10": -1.54, "r²SCAN": -1.49, "rev-vdW-DF2": -1.41, "PBE0-D3(BJ)": -1.32}, {"member": "H₂S", "note": "It's over 3 bonds.", "r²SCAN+rVV10": -0.36, "r²SCAN": -0.13, "rev-vdW-DF2": -0.36, "PBE0-D3(BJ)": -0.43}, {"member": "HCl", "note": "It's over 3 bonds.", "r²SCAN+rVV10": -0.99, "r²SCAN": -0.81, "rev-vdW-DF2": -0.95, "PBE0-D3(BJ)": -0.95}, {"member": "HBr", "note": "It's over 3 bonds.", "r²SCAN+rVV10": -0.79, "r²SCAN": -0.58, "rev-vdW-DF2": -0.78, "PBE0-D3(BJ)": -0.81}], "agreement": {"margin": 0.1, "all methods": {"on_each_member's_sign": {"agree": 7, "disagree": 0, "too_close_to_tell": 1}, "on_each_pair's_order": {"agree": 22, "disagree": 0, "too_close_to_tell": 6}}, "r²SCAN against r²SCAN+rVV10": {"on_each_member's_sign": {"agree": 7, "disagree": 0, "too_close_to_tell": 1}, "on_each_pair's_order": {"agree": 24, "disagree": 0, "too_close_to_tell": 4}, "mean_difference": 0.149, "mean_absolute_difference_as_percent_of_the_mean_size": 19.1, "mean_absolute_difference_in_changes_between_members_as_percent_of_their_mean_size": 19.7}, "rev-vdW-DF2 against r²SCAN+rVV10": {"on_each_member's_sign": {"agree": 7, "disagree": 0, "too_close_to_tell": 1}, "on_each_pair's_order": {"agree": 24, "disagree": 0, "too_close_to_tell": 4}, "mean_difference": 0.0538, "mean_absolute_difference_as_percent_of_the_mean_size": 6.9, "mean_absolute_difference_in_changes_between_members_as_percent_of_their_mean_size": 10.4}, "PBE0-D3(BJ) against r²SCAN+rVV10": {"on_each_member's_sign": {"agree": 7, "disagree": 0, "too_close_to_tell": 1}, "on_each_pair's_order": {"agree": 22, "disagree": 0, "too_close_to_tell": 6}, "mean_difference": 0.0713, "mean_absolute_difference_as_percent_of_the_mean_size": 12.1, "mean_absolute_difference_in_changes_between_members_as_percent_of_their_mean_size": 21.2}}}]}